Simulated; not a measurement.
{"series": "A molecule breaks one of a surface atom's bonds (the etchant: HF; the proton's relay: none; the surface: Si(111), with one H on each top Si atom; the site: 1; the bond: to *Si (a back bond); the atom's bonds to the solid: 1; the added atom: Si)", "what_changes": "the atom's end groups", "about": "These values are gathered from the members' own records, and the series may have further members that aren't given here. A pair of members is compared in the methods that have both. The methods disagree on it if two put it in opposite orders, each by more than any stated margin, and it's otherwise too close to tell if one is within that margin. Signs are counted likewise. A percentage is null where the mean size is within the margin. Agreement between methods doesn't show that they're right.", "quantities": [{"quantity": "the barrier from the lowest earlier minimum on the surface to the saddle, in eV", "methods_and_checks": [{"for": ["(OH)₃", "H(OH)₂", "HCl₂", "I₃"], "about": "Plane-wave PAW DFT on slabs in VASP 6.6.1, with no zero-point terms. A learned potential proposed the structures, r²SCAN+rVV10 converged them, and any other method is a single point on those. Where 17 saddles from the same search were set against experiments, mostly for small molecules on silicon and metals, r²SCAN+rVV10's energy from the gas was off by 0.38 eV on average (70% of their mean size), and too low in 16. Against seven measured activation energies of eliminations from silanes, halodisilanes and germanes in the gas, r²SCAN+rVV10 with zero-point terms was off by 0.18 eV on average (8%), and missed our mark on the changes between like reactions (0.28 eV off, or about 100% of their mean size). On those molecules ωB97M-V (7%) and CCSD(T) (5%) met our marks. The highest step of one atom's removal didn't predict the measured activation energies of eight whole etches of Si and SiO₂, and missed our mark. Three of those, all by halogens or their atoms, had a stage for which no path to a stable product was found, and the other five were off by 0.8 eV on average (about 80%). These checks, and any counts of repeated searches, are from calculations in our DFT code, another code. The quickest 26 of 28 steps that were searched afresh in both codes had the same sort of outcome, though in one a search found only a part of the path. Their r²SCAN+rVV10 barriers and other energies differed by a mean 0.018 eV (under 2%), and by at most 0.05 eV but for two reaction energies (0.13 and 0.28 eV), whose searches probably found different products. The other 2 weren't compared. RPBE has no dispersion term, so can put a state that dispersion binds, as it does a large adsorbed molecule, far too high. The methods' agreement is therefore also counted without it. A value “on a cluster” is a hybrid's on the slab, corrected to the named method on a cluster that is cut from it, and so isn't independent of that hybrid's."}, {"for": ["Br₃"], "about": "Plane-wave PAW DFT on slabs in VASP 6.6.1, with no zero-point terms. A learned potential proposed the structures, r²SCAN+rVV10 converged them, and any other method is a single point on those. Where 17 saddles from the same search were set against experiments, mostly for small molecules on silicon and metals, r²SCAN+rVV10's energy from the gas was off by 0.38 eV on average (70% of their mean size), and too low in 16. Against seven measured activation energies of eliminations from silanes, halodisilanes and germanes in the gas, r²SCAN+rVV10 with zero-point terms was off by 0.18 eV on average (8%), and missed our mark on the changes between like reactions (0.28 eV off, or about 100% of their mean size). On those molecules ωB97M-V (7%) and CCSD(T) (5%) met our marks. The highest step of one atom's removal didn't predict the measured activation energies of eight whole etches of Si and SiO₂, and missed our mark. Three of those, all by halogens or their atoms, had a stage for which no path to a stable product was found, and the other five were off by 0.8 eV on average (about 80%). These checks, and any counts of repeated searches, are from calculations in our DFT code, another code. The quickest 26 of 28 steps that were searched afresh in both codes had the same sort of outcome, though in one a search found only a part of the path. Their r²SCAN+rVV10 barriers and other energies differed by a mean 0.018 eV (under 2%), and by at most 0.05 eV but for two reaction energies (0.13 and 0.28 eV), whose searches probably found different products. The other 2 weren't compared. RPBE has no dispersion term, so can put a state that dispersion binds, as it does a large adsorbed molecule, far too high. The methods' agreement is therefore also counted without it."}], "members": [{"r²SCAN+rVV10": 1.55, "CCSD(T) on a cluster": 1.88, "HSE06-D3(BJ)": 1.75, "rev-vdW-DF2": 1.52, "RPBE": 1.65, "ωB97M-V on a cluster": 1.76}, {"note": "No path was found."}, {"r²SCAN+rVV10": 1.51, "CCSD(T) on a cluster": 1.82, "HSE06-D3(BJ)": 1.68, "rev-vdW-DF2": 1.45, "RPBE": 1.57, "ωB97M-V on a cluster": 1.69}, {"r²SCAN+rVV10": 1.48, "CCSD(T) on a cluster": 1.83, "HSE06-D3(BJ)": 1.66, "rev-vdW-DF2": 1.46, "RPBE": 1.57, "ωB97M-V on a cluster": 1.7}, {"note": "Its own record lists a doubt.", "r²SCAN+rVV10": 1.96, "HSE06-D3(BJ)": 2.25, "rev-vdW-DF2": 1.88, "RPBE": 1.95, "ωB97M-V on a cluster": 2.26}]}, {"quantity": "the largest rise on the whole way from the reactants to the products, any desorption included, in eV", "methods_and_checks": [{"for": ["(OH)₃", "H(OH)₂", "HCl₂", "I₃"], "about": "Plane-wave PAW DFT on slabs in VASP 6.6.1, with no zero-point terms. A learned potential proposed the structures, r²SCAN+rVV10 converged them, and any other method is a single point on those. Where 17 saddles from the same search were set against experiments, mostly for small molecules on silicon and metals, r²SCAN+rVV10's energy from the gas was off by 0.38 eV on average (70% of their mean size), and too low in 16. Against seven measured activation energies of eliminations from silanes, halodisilanes and germanes in the gas, r²SCAN+rVV10 with zero-point terms was off by 0.18 eV on average (8%), and missed our mark on the changes between like reactions (0.28 eV off, or about 100% of their mean size). On those molecules ωB97M-V (7%) and CCSD(T) (5%) met our marks. The highest step of one atom's removal didn't predict the measured activation energies of eight whole etches of Si and SiO₂, and missed our mark. Three of those, all by halogens or their atoms, had a stage for which no path to a stable product was found, and the other five were off by 0.8 eV on average (about 80%). These checks, and any counts of repeated searches, are from calculations in our DFT code, another code. The quickest 26 of 28 steps that were searched afresh in both codes had the same sort of outcome, though in one a search found only a part of the path. Their r²SCAN+rVV10 barriers and other energies differed by a mean 0.018 eV (under 2%), and by at most 0.05 eV but for two reaction energies (0.13 and 0.28 eV), whose searches probably found different products. The other 2 weren't compared. RPBE has no dispersion term, so can put a state that dispersion binds, as it does a large adsorbed molecule, far too high. The methods' agreement is therefore also counted without it. A value “on a cluster” is a hybrid's on the slab, corrected to the named method on a cluster that is cut from it, and so isn't independent of that hybrid's."}, {"for": ["Br₃"], "about": "Plane-wave PAW DFT on slabs in VASP 6.6.1, with no zero-point terms. A learned potential proposed the structures, r²SCAN+rVV10 converged them, and any other method is a single point on those. Where 17 saddles from the same search were set against experiments, mostly for small molecules on silicon and metals, r²SCAN+rVV10's energy from the gas was off by 0.38 eV on average (70% of their mean size), and too low in 16. Against seven measured activation energies of eliminations from silanes, halodisilanes and germanes in the gas, r²SCAN+rVV10 with zero-point terms was off by 0.18 eV on average (8%), and missed our mark on the changes between like reactions (0.28 eV off, or about 100% of their mean size). On those molecules ωB97M-V (7%) and CCSD(T) (5%) met our marks. The highest step of one atom's removal didn't predict the measured activation energies of eight whole etches of Si and SiO₂, and missed our mark. Three of those, all by halogens or their atoms, had a stage for which no path to a stable product was found, and the other five were off by 0.8 eV on average (about 80%). These checks, and any counts of repeated searches, are from calculations in our DFT code, another code. The quickest 26 of 28 steps that were searched afresh in both codes had the same sort of outcome, though in one a search found only a part of the path. Their r²SCAN+rVV10 barriers and other energies differed by a mean 0.018 eV (under 2%), and by at most 0.05 eV but for two reaction energies (0.13 and 0.28 eV), whose searches probably found different products. The other 2 weren't compared. RPBE has no dispersion term, so can put a state that dispersion binds, as it does a large adsorbed molecule, far too high. The methods' agreement is therefore also counted without it."}], "members": [{"r²SCAN+rVV10": 1.55, "CCSD(T) on a cluster": 1.88, "HSE06-D3(BJ)": 1.75, "rev-vdW-DF2": 1.52, "RPBE": 1.65, "ωB97M-V on a cluster": 1.76}, {"note": "No path was found."}, {"r²SCAN+rVV10": 1.51, "CCSD(T) on a cluster": 1.82, "HSE06-D3(BJ)": 1.68, "rev-vdW-DF2": 1.45, "RPBE": 1.57, "ωB97M-V on a cluster": 1.69}, {"r²SCAN+rVV10": 1.48, "CCSD(T) on a cluster": 1.83, "HSE06-D3(BJ)": 1.66, "rev-vdW-DF2": 1.46, "RPBE": 1.57, "ωB97M-V on a cluster": 1.7}, {"note": "Its own record lists a doubt.", "r²SCAN+rVV10": 1.96, "HSE06-D3(BJ)": 2.25, "rev-vdW-DF2": 1.88, "RPBE": 1.95, "ωB97M-V on a cluster": 2.26}]}, {"quantity": "the saddle's energy from the gas, in eV", "methods_and_checks": [{"for": ["(OH)₃", "H(OH)₂", "HCl₂", "I₃"], "about": "Plane-wave PAW DFT on slabs in VASP 6.6.1, with no zero-point terms. A learned potential proposed the structures, r²SCAN+rVV10 converged them, and any other method is a single point on those. Where 17 saddles from the same search were set against experiments, mostly for small molecules on silicon and metals, r²SCAN+rVV10's energy from the gas was off by 0.38 eV on average (70% of their mean size), and too low in 16. Against seven measured activation energies of eliminations from silanes, halodisilanes and germanes in the gas, r²SCAN+rVV10 with zero-point terms was off by 0.18 eV on average (8%), and missed our mark on the changes between like reactions (0.28 eV off, or about 100% of their mean size). On those molecules ωB97M-V (7%) and CCSD(T) (5%) met our marks. The highest step of one atom's removal didn't predict the measured activation energies of eight whole etches of Si and SiO₂, and missed our mark. Three of those, all by halogens or their atoms, had a stage for which no path to a stable product was found, and the other five were off by 0.8 eV on average (about 80%). These checks, and any counts of repeated searches, are from calculations in our DFT code, another code. The quickest 26 of 28 steps that were searched afresh in both codes had the same sort of outcome, though in one a search found only a part of the path. Their r²SCAN+rVV10 barriers and other energies differed by a mean 0.018 eV (under 2%), and by at most 0.05 eV but for two reaction energies (0.13 and 0.28 eV), whose searches probably found different products. The other 2 weren't compared. RPBE has no dispersion term, so can put a state that dispersion binds, as it does a large adsorbed molecule, far too high. The methods' agreement is therefore also counted without it. A value “on a cluster” is a hybrid's on the slab, corrected to the named method on a cluster that is cut from it, and so isn't independent of that hybrid's."}, {"for": ["Br₃"], "about": "Plane-wave PAW DFT on slabs in VASP 6.6.1, with no zero-point terms. A learned potential proposed the structures, r²SCAN+rVV10 converged them, and any other method is a single point on those. Where 17 saddles from the same search were set against experiments, mostly for small molecules on silicon and metals, r²SCAN+rVV10's energy from the gas was off by 0.38 eV on average (70% of their mean size), and too low in 16. Against seven measured activation energies of eliminations from silanes, halodisilanes and germanes in the gas, r²SCAN+rVV10 with zero-point terms was off by 0.18 eV on average (8%), and missed our mark on the changes between like reactions (0.28 eV off, or about 100% of their mean size). On those molecules ωB97M-V (7%) and CCSD(T) (5%) met our marks. The highest step of one atom's removal didn't predict the measured activation energies of eight whole etches of Si and SiO₂, and missed our mark. Three of those, all by halogens or their atoms, had a stage for which no path to a stable product was found, and the other five were off by 0.8 eV on average (about 80%). These checks, and any counts of repeated searches, are from calculations in our DFT code, another code. The quickest 26 of 28 steps that were searched afresh in both codes had the same sort of outcome, though in one a search found only a part of the path. Their r²SCAN+rVV10 barriers and other energies differed by a mean 0.018 eV (under 2%), and by at most 0.05 eV but for two reaction energies (0.13 and 0.28 eV), whose searches probably found different products. The other 2 weren't compared. RPBE has no dispersion term, so can put a state that dispersion binds, as it does a large adsorbed molecule, far too high. The methods' agreement is therefore also counted without it."}], "members": [{"r²SCAN+rVV10": 0.97, "CCSD(T) on a cluster": 1.41, "HSE06-D3(BJ)": 1.23, "rev-vdW-DF2": 0.99, "RPBE": 1.37, "ωB97M-V on a cluster": 1.25}, {"note": "No path was found."}, {"r²SCAN+rVV10": 1.0, "CCSD(T) on a cluster": 1.43, "HSE06-D3(BJ)": 1.24, "rev-vdW-DF2": 1.0, "RPBE": 1.36, "ωB97M-V on a cluster": 1.27}, {"r²SCAN+rVV10": 1.25, "CCSD(T) on a cluster": 1.67, "HSE06-D3(BJ)": 1.47, "rev-vdW-DF2": 1.26, "RPBE": 1.55, "ωB97M-V on a cluster": 1.51}, {"note": "Its own record lists a doubt.", "r²SCAN+rVV10": 1.71, "HSE06-D3(BJ)": 2.04, "rev-vdW-DF2": 1.66, "RPBE": 1.9, "ωB97M-V on a cluster": 2.07}]}, {"quantity": "the adsorption energy, in eV", "methods_and_checks": [{"for": ["(OH)₃", "H(OH)₂", "HCl₂", "I₃"], "about": "Plane-wave PAW DFT on slabs in VASP 6.6.1, with no zero-point terms. A learned potential proposed the structures, r²SCAN+rVV10 converged them, and any other method is a single point on those. Where 17 saddles from the same search were set against experiments, mostly for small molecules on silicon and metals, r²SCAN+rVV10's energy from the gas was off by 0.38 eV on average (70% of their mean size), and too low in 16. Against seven measured activation energies of eliminations from silanes, halodisilanes and germanes in the gas, r²SCAN+rVV10 with zero-point terms was off by 0.18 eV on average (8%), and missed our mark on the changes between like reactions (0.28 eV off, or about 100% of their mean size). On those molecules ωB97M-V (7%) and CCSD(T) (5%) met our marks. The highest step of one atom's removal didn't predict the measured activation energies of eight whole etches of Si and SiO₂, and missed our mark. Three of those, all by halogens or their atoms, had a stage for which no path to a stable product was found, and the other five were off by 0.8 eV on average (about 80%). These checks, and any counts of repeated searches, are from calculations in our DFT code, another code. The quickest 26 of 28 steps that were searched afresh in both codes had the same sort of outcome, though in one a search found only a part of the path. Their r²SCAN+rVV10 barriers and other energies differed by a mean 0.018 eV (under 2%), and by at most 0.05 eV but for two reaction energies (0.13 and 0.28 eV), whose searches probably found different products. The other 2 weren't compared. RPBE has no dispersion term, so can put a state that dispersion binds, as it does a large adsorbed molecule, far too high. The methods' agreement is therefore also counted without it. A value “on a cluster” is a hybrid's on the slab, corrected to the named method on a cluster that is cut from it, and so isn't independent of that hybrid's."}, {"for": ["Br₃"], "about": "Plane-wave PAW DFT on slabs in VASP 6.6.1, with no zero-point terms. A learned potential proposed the structures, r²SCAN+rVV10 converged them, and any other method is a single point on those. Where 17 saddles from the same search were set against experiments, mostly for small molecules on silicon and metals, r²SCAN+rVV10's energy from the gas was off by 0.38 eV on average (70% of their mean size), and too low in 16. Against seven measured activation energies of eliminations from silanes, halodisilanes and germanes in the gas, r²SCAN+rVV10 with zero-point terms was off by 0.18 eV on average (8%), and missed our mark on the changes between like reactions (0.28 eV off, or about 100% of their mean size). On those molecules ωB97M-V (7%) and CCSD(T) (5%) met our marks. The highest step of one atom's removal didn't predict the measured activation energies of eight whole etches of Si and SiO₂, and missed our mark. Three of those, all by halogens or their atoms, had a stage for which no path to a stable product was found, and the other five were off by 0.8 eV on average (about 80%). These checks, and any counts of repeated searches, are from calculations in our DFT code, another code. The quickest 26 of 28 steps that were searched afresh in both codes had the same sort of outcome, though in one a search found only a part of the path. Their r²SCAN+rVV10 barriers and other energies differed by a mean 0.018 eV (under 2%), and by at most 0.05 eV but for two reaction energies (0.13 and 0.28 eV), whose searches probably found different products. The other 2 weren't compared. RPBE has no dispersion term, so can put a state that dispersion binds, as it does a large adsorbed molecule, far too high. The methods' agreement is therefore also counted without it."}], "members": [{"r²SCAN+rVV10": -0.58, "CCSD(T) on a cluster": -0.48, "HSE06-D3(BJ)": -0.52, "rev-vdW-DF2": -0.53, "RPBE": -0.28, "ωB97M-V on a cluster": -0.51}, {"r²SCAN+rVV10": -0.24, "HSE06-D3(BJ)": -0.19, "rev-vdW-DF2": -0.21, "RPBE": -0.03}, {"r²SCAN+rVV10": -0.51, "CCSD(T) on a cluster": -0.39, "HSE06-D3(BJ)": -0.44, "rev-vdW-DF2": -0.45, "RPBE": -0.21, "ωB97M-V on a cluster": -0.42}, {"r²SCAN+rVV10": -0.23, "CCSD(T) on a cluster": -0.16, "HSE06-D3(BJ)": -0.2, "rev-vdW-DF2": -0.21, "RPBE": -0.02, "ωB97M-V on a cluster": -0.19}, {"note": "Its own record lists a doubt.", "r²SCAN+rVV10": -0.24, "HSE06-D3(BJ)": -0.2, "rev-vdW-DF2": -0.22, "RPBE": -0.05, "ωB97M-V on a cluster": -0.18}]}, {"quantity": "the reaction energy, in eV", "methods_and_checks": [{"for": ["(OH)₃", "H(OH)₂", "HCl₂", "I₃"], "about": "Plane-wave PAW DFT on slabs in VASP 6.6.1, with no zero-point terms. A learned potential proposed the structures, r²SCAN+rVV10 converged them, and any other method is a single point on those. Where 17 saddles from the same search were set against experiments, mostly for small molecules on silicon and metals, r²SCAN+rVV10's energy from the gas was off by 0.38 eV on average (70% of their mean size), and too low in 16. Against seven measured activation energies of eliminations from silanes, halodisilanes and germanes in the gas, r²SCAN+rVV10 with zero-point terms was off by 0.18 eV on average (8%), and missed our mark on the changes between like reactions (0.28 eV off, or about 100% of their mean size). On those molecules ωB97M-V (7%) and CCSD(T) (5%) met our marks. The highest step of one atom's removal didn't predict the measured activation energies of eight whole etches of Si and SiO₂, and missed our mark. Three of those, all by halogens or their atoms, had a stage for which no path to a stable product was found, and the other five were off by 0.8 eV on average (about 80%). These checks, and any counts of repeated searches, are from calculations in our DFT code, another code. The quickest 26 of 28 steps that were searched afresh in both codes had the same sort of outcome, though in one a search found only a part of the path. Their r²SCAN+rVV10 barriers and other energies differed by a mean 0.018 eV (under 2%), and by at most 0.05 eV but for two reaction energies (0.13 and 0.28 eV), whose searches probably found different products. The other 2 weren't compared. RPBE has no dispersion term, so can put a state that dispersion binds, as it does a large adsorbed molecule, far too high. The methods' agreement is therefore also counted without it. A value “on a cluster” is a hybrid's on the slab, corrected to the named method on a cluster that is cut from it, and so isn't independent of that hybrid's."}, {"for": ["Br₃"], "about": "Plane-wave PAW DFT on slabs in VASP 6.6.1, with no zero-point terms. A learned potential proposed the structures, r²SCAN+rVV10 converged them, and any other method is a single point on those. Where 17 saddles from the same search were set against experiments, mostly for small molecules on silicon and metals, r²SCAN+rVV10's energy from the gas was off by 0.38 eV on average (70% of their mean size), and too low in 16. Against seven measured activation energies of eliminations from silanes, halodisilanes and germanes in the gas, r²SCAN+rVV10 with zero-point terms was off by 0.18 eV on average (8%), and missed our mark on the changes between like reactions (0.28 eV off, or about 100% of their mean size). On those molecules ωB97M-V (7%) and CCSD(T) (5%) met our marks. The highest step of one atom's removal didn't predict the measured activation energies of eight whole etches of Si and SiO₂, and missed our mark. Three of those, all by halogens or their atoms, had a stage for which no path to a stable product was found, and the other five were off by 0.8 eV on average (about 80%). These checks, and any counts of repeated searches, are from calculations in our DFT code, another code. The quickest 26 of 28 steps that were searched afresh in both codes had the same sort of outcome, though in one a search found only a part of the path. Their r²SCAN+rVV10 barriers and other energies differed by a mean 0.018 eV (under 2%), and by at most 0.05 eV but for two reaction energies (0.13 and 0.28 eV), whose searches probably found different products. The other 2 weren't compared. RPBE has no dispersion term, so can put a state that dispersion binds, as it does a large adsorbed molecule, far too high. The methods' agreement is therefore also counted without it."}], "members": [{"r²SCAN+rVV10": -1.31, "CCSD(T) on a cluster": -1.28, "HSE06-D3(BJ)": -1.04, "rev-vdW-DF2": -1.11, "RPBE": -1.51, "ωB97M-V on a cluster": -1.28}, {"r²SCAN+rVV10": -0.95, "HSE06-D3(BJ)": -0.44, "rev-vdW-DF2": -0.69, "RPBE": -1.46}, {"r²SCAN+rVV10": -1.39, "CCSD(T) on a cluster": -1.36, "HSE06-D3(BJ)": -1.12, "rev-vdW-DF2": -1.21, "RPBE": -1.55, "ωB97M-V on a cluster": -1.37}, {"r²SCAN+rVV10": -1.13, "CCSD(T) on a cluster": -1.02, "HSE06-D3(BJ)": -0.76, "rev-vdW-DF2": -0.93, "RPBE": -1.41, "ωB97M-V on a cluster": -1.04}, {"note": "Its own record lists a doubt.", "r²SCAN+rVV10": -0.92, "HSE06-D3(BJ)": -0.29, "rev-vdW-DF2": -0.65, "RPBE": -1.58, "ωB97M-V on a cluster": -0.64}]}]}